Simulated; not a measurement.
{"formula": "La3TiSb5", "space_group": "P6_3/mcm", "property": "vacancy", "of": {"defect": "Ti vacancy", "charge": 0}, "method": {"name": "r²SCAN+rVV10 supercell, relaxed in a fixed cell", "program": "dft", "known_error": "In 25 pure metals the vacancy's energy was 0.3 eV from the measured one on average and up to 1.1 eV off; no alloy or metallic compound was checked, and of magnetic compounds only two oxides, whose O vacancies were 0.3 and 0.9 eV too high."}, "notes": ["It is in a supercell of 54 atoms that repeats every 9.6 Å.", "In the compound the chemical potential of Ti is at most its element's, and wherever it is lower, the vacancy costs less by as much.", "The values leave out spin–orbit coupling."], "caution": "Some of these results are doubtful; see the notes after them.", "values": {"formation_energy_with_its_atom_put_in_its_element_eV": 2.63, "the_same_with_no_atom_moved_eV": 2.75, "element_as": "ω-Ti (space group P6/mmm, lower in r²SCAN+rVV10 than its usual form)", "change_of_net_moment_muB": 0.0}, "structure": {"cell": {"a": 9.566, "c": 6.278}, "sites": [["La", "6g", 0.3819, 0, 0.25], ["Ti", "2b", 0, 0, 0], ["Sb", "4d", "1/3", "2/3", 0], ["Sb", "6g", 0.7518, 0, 0.25]], "relaxed_in": "r²SCAN+rVV10", "starting_structure": "a calculated one from the Materials Project"}, "ground_state": {"method": "r²SCAN+rVV10", "program": "dft", "energy_above_hull_meV_per_atom": 0, "magnetic_order": "none"}, "notes_on_the_results": {"notes": ["The energy with no atom moved is rough, since it adds the gain by relaxing as found on the relaxation's coarser k-points.", "Relaxing moves the nearest atoms: 6 Sb by 0.05 Å inwards; 2 Ti by 0.06 Å inwards.", "The final run's finer k-points lowered the vacancy's energy by 0.23 eV, which is included. A learned potential (PET-OMat) gave DFT its first guess, and found no other low minimum by pushing the atoms around this vacancy."]}, "run_times": {"this_property": ["The learned potential PET-OMat, relaxations of a supercell with a vacancy (53 atoms, 1 defect position): 23 s on 16 vCPUs (Intel Xeon).", "r²SCAN+rVV10 relaxation in a fixed cell, 2 runs (18 k-points): 21 s (53 atoms, 6 steps) and 29 s (54 atoms, 5 steps) on 16 vCPUs (AMD EPYC).", "r²SCAN+rVV10 single point, 5 runs: from 33 s (18 atoms, 324 k-points) to 1.9 min (53 atoms, 108 k-points) on 16 vCPUs (Intel Xeon), summing to 5.5 min.", "r²SCAN+rVV10 single point (18 atoms, 54 k-points): 37 s on 4 vCPUs (Intel Xeon).", "Together these used 1.8 vCPU-hours.", "Its runs, timed or not, include those on the perfect crystal, but not any shared ones behind its element's energy."]}}